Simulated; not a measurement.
{"formula": "KNaMnO2", "space_group": "Cccm", "property": "electric field gradients and quadrupole couplings", "method": {"name": "r²SCAN+U (U = 1.7 eV on Mn)", "program": "dft", "known_error": "In our tests on 74 crystals, none a known magnet or with a U, 83 quadrupole couplings lay typically 10% from the measured ones, but small ones can be far off, and in four salts with nearly degenerate d orbitals Fe's Mössbauer splittings were mostly 1.6 to 3 times too large."}, "notes": ["The gradients are for atoms at rest. Vzz is the tensor's principal value of largest size. A coupling is the size of eQVzz/h, for the isotope's tabulated quadrupole moment Q (Stone, IAEA, INDC(NDS)-0833, 2021). A site's number counts its element's sites in the structure's order.", "The gradients are those of the magnetic state, whose order, uneven filling of the orbitals or slight distortion can give a site a gradient or an asymmetry that the structure's symmetry forbids. Where it makes a site's atoms differ, the largest is given. An NQR line leaves out the hyperfine field of that order, which would split it.", "The remaining notes are on the crystal's structure and ground state.", "In our tests on oxides of divalent Mn or Ni, the gap in r²SCAN with a U was mostly too narrow, by up to 1.8 eV.", "r²SCAN+U can choose the wrong magnetic order, or give one to a crystal that really has none."], "caution": "Some of these results are doubtful; see the notes after them.", "values": {"sites": {"K1": {"Vzz_1e21_V_per_m2": 1.67, "asymmetry": 0.41, "isotope": "39K", "quadrupole_coupling_size_MHz": 2.43, "highest_NQR_line_MHz": 1.25}, "K2": {"Vzz_1e21_V_per_m2": 2.76, "asymmetry": 0.93, "isotope": "39K", "quadrupole_coupling_size_MHz": 4.03, "highest_NQR_line_MHz": 2.29}, "Na": {"Vzz_1e21_V_per_m2": -1.85, "asymmetry": 0.81, "Vzz_axis": "at 38° to its shortest bond (to O)", "isotope": "23Na", "quadrupole_coupling_size_MHz": 4.65, "highest_NQR_line_MHz": 2.57}, "Mn": {"Vzz_1e21_V_per_m2": 4.16, "asymmetry": 0.36, "isotope": "55Mn", "quadrupole_coupling_size_MHz": 33.2, "highest_NQR_line_MHz": 9.72}, "O1": {"Vzz_1e21_V_per_m2": 3.43, "asymmetry": 0.04, "isotope": "17O", "quadrupole_coupling_size_MHz": 2.12, "highest_NQR_line_MHz": 0.637}, "O2": {"Vzz_1e21_V_per_m2": -3.24, "asymmetry": 0.43, "isotope": "17O", "quadrupole_coupling_size_MHz": 2.0, "highest_NQR_line_MHz": 0.581}}}, "structure": {"cell": {"a": 9.294, "b": 9.605, "c": 6.939}, "sites": [["K", "4a", 0, 0, 0.25], ["K", "4e", 0.25, 0.25, 0], ["Na", "8g", 0.3512, 0, 0.25], ["Mn", "8l", 0.1076, 0.7323, 0], ["O", "8h", 0, 0.3019, 0.25], ["O", "8l", 0.2216, 0.9152, 0]], "relaxed_in": "r²SCAN+U (U = 1.7 eV on Mn)", "starting_structure": "a calculated one from the Materials Project"}, "ground_state": {"method": "r²SCAN+U", "program": "dft", "energy_above_hull_meV_per_atom": 0, "magnetic_order": "antiferromagnetic"}, "notes_on_the_results": {"notes": ["Where the asymmetry is near 1, Vzz's sign and axis say little."]}, "run_times": {"this_property": ["r²SCAN+U single point with electric field gradients (20 atoms, 128 k-points, spin-polarised): 31 s on 16 vCPUs (AMD EPYC)."]}}